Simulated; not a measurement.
{"formula": "RbMo(SO4)2", "space_group": "P-3", "property": "Bader charges", "method": {"name": "r²SCAN+U (U = 2.7 eV on Mo), with Bader's analysis of the density", "program": "our DFT code", "known_error": "In our tests on over 100 crystals, our DFT code's and VASP's mean charges of an element differed by 0.01 e in the median, and by about 0.3 e at most, in perchlorates, where our DFT code's match a calculation with all the electrons."}, "notes": ["A Bader charge is not an oxidation state: in a salt it's usually smaller, and in an alloy it also counts how the atoms share the space.", "Our own script averages the atoms' charges, and gives any maximum of the density on a bond between two like atoms of a non-metal or metalloid to those atoms.", "The remaining notes are on the crystal's structure and ground state.", "The gap in r²SCAN+U may be too narrow, but a U on Mo or W can also open a gap in a crystal that is really a metal.", "r²SCAN+U can choose the wrong magnetic order, or give one to a crystal that really has none."], "caution": "The crystal's structure or ground state is in some doubt; see the notes after the results.", "values": {"mean_charges_e": {"Rb": 0.92, "Mo": 2.15, "S": 4.1, "O": -1.41}, "mean_basin_volumes_Å3": {"Rb": 26.6, "Mo": 12.6, "S": 3.5, "O": 15.8}}, "structure": {"cell": {"a": 4.916, "c": 8.477}, "sites": [["Rb", "1a", 0, 0, 0], ["Mo", "1b", 0, 0, 0.5], ["S", "2d", "1/3", "2/3", 0.2878], ["O", "2d", "1/3", "2/3", 0.1168], ["O", "6g", 0.0636, 0.3686, 0.3476]], "relaxed_in": "r²SCAN+U (U = 2.7 eV on Mo)", "starting_structure": "a calculated one from the Alexandria database"}, "ground_state": {"method": "r²SCAN+U", "program": "our DFT code", "energy_above_hull_meV_per_atom": 0, "magnetic_order": "ferromagnetic", "kind_of_order_is_decided_in_this_method": false}, "notes_on_the_results": {"notes": ["The basins leave out 3% of the cell, where the density is under 0.001 electrons per bohr³.", "The remaining notes are on the crystal's structure and ground state.", "The magnetic order is undecided, since the lowest states are too close to rank with confidence."]}, "run_times": {"this_property": ["Our DFT code, r²SCAN+U single point with Bader charges (12 atoms, 288 k-points, spin-polarised): 16 s on 16 vCPUs (AMD EPYC)."]}}